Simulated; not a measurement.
{"property": "XPS core-level shifts at a defect", "host": "zinc-blende InP", "formula": "InP", "space_group": "F-43m", "defect": "Cl on a site of P", "symbol": "Cl_P(+2)", "charge": 2, "series": ["Core-level shifts of the host's atoms around a guest on a site of P in zinc-blende InP"], "method": "Every value is calculated by DFT, and not measured, in the plane-wave PAW program VASP 6.6.1. The cell has 216 sites, on a lattice from r²SCAN in our DFT code, with one mean-value k-point, a cutoff of 320 eV and the PAW files Cl_GW, In and P_GW. The In that gets a hole has In_d instead, whose d shell is in the valence, both with the hole and without, but not in the relaxation or the table of atoms. The start is the lowest state of this charge in an earlier search of many sites, shapes and spins, in r²SCAN and HSE06. Its relaxation is in the meta-GGA r²SCAN, as a closed shell. That state's bonds, charges and core levels are used to choose at most three atoms, within 5.5 Å of the defect. On that structure, r²SCAN, the screened hybrid HSE06 and the GGA PBEsol give each one's binding energy as the difference of two total energies (ΔSCF), without and with a whole core hole. Its electron leaves the cell, the valence electrons relax, and the atoms and the other core electrons are held. The hole has no spin, and there is no spin–orbit coupling. Such an energy holds a constant of the PAW file, so only its shift is given, from a reference in the same supercell. Our own code aligns each cell with the perfect one by its far atoms' core levels, and takes out the potential of a charged defect's images, as Kumagai and Oba's point charges (Phys. Rev. B 89, 195205) in the crystal's calculated static permittivity. Bader charges are from critic2, with the smooth valence density summed in the whole density's basins, so they can differ from all-electron ones. The warm-ups start from neutral atoms' density, which in a charged cell draws a harmless warning from VASP's mixer (BRMIX).", "definitions": "A positive shift is to a higher binding energy. It's that between two peaks of one sample, with one Fermi level, in the limit of few defects. A defect that moves the Fermi level also moves all the peaks together, which isn't counted. A charged defect's own potential is counted, with no screening by free carriers or by a nearby defect of the other sign. The initial-state part is from the Kohn–Sham core level in the ground state, and the screening part is the rest, which is negative where the electrons screen the hole better than at the reference. The final state is the one that an SCF with a closed shell reached, and there are no satellites, widths or intensities. Few atoms lie beside a dilute defect, so a shift doesn't show that its peak could be seen. A small v is a vacancy.", "lab_check": "This method missed its lab check, whose mark was a mean miss of 25%. On 36 shifts of a host's atom with one or two known bonds changed, r²SCAN's mean miss was 0.63 eV, or 56% of the measured shifts' mean size (59% in HSE06 and 52% in PBEsol). Of the 34 that were measured at 0.3 eV or more, it gave 33 the right sign and 1 almost no shift, but it gave the smaller shift of Si–H in silicon the wrong sign. All are lines of O, C, Si, Ge or As, so no metal's line was checked, and none was measured at a lone defect in a bulk crystal. They are of the same bond at a surface, at an interface or in a film, where its strain, screening and charge differ. Our shift was too large in 13 of the 14 where our defect was charged (mostly O–H), and too small in 15 of the 22 where it was neutral. On 6 shifts between two forms of a guest, mostly in heavily doped or implanted samples, r²SCAN's mean miss was 2.55 eV (89%), with every sign right. Most of that miss is from two shifts in SiO₂ between forms of opposite charge, which it made about 2.5 times too large.", "known_error": "In our tests in r²SCAN, a cell about twice as large moved 35 shifts at 16 charged defects by a mean 0.02 eV (1.5% of their mean size) and at most 0.08, and 12 shifts at 6 neutral ones by a mean 0.04 eV (6%) and at most 0.15, at a deep defect in silicon. A cutoff of 600 eV with harder PAW files for the light elements moved 20 shifts by a mean 0.01 eV (0.7%). Like atoms' core levels in the perfect cells differ by up to 0.04 eV, and mostly by under 0.01, so a shift of under 0.1 eV means little. Searching 47 defects again, with three times the random moves, found a state that was over 0.1 eV lower at 5 of their 154 stable charges (3%), all in oxides.", "notes": ["Cl's own line isn't given, as this defect is the reference for Cl's other forms in this crystal.", "With one k-point, atoms that should be alike beside a deep defect in silicon can differ in their places and shifts, and the most shifted of them is the one given. This host's narrow gap probably gives it the same error.", "In our tests on a few gas molecules, the frozen core of this PAW file for P made P 2p shifts about 8% larger than all-electron ΔSCF's in PySCF."], "lines": [{"line": "In 3d", "atom": "In3", "which": "the In whose bonds the defect changes most, or one of several such, which is on or near a site of its own, 2.9 Å from the nearest part of the defect", "neighbours_in_r²SCAN": "3 P at 2.51 Å and 1 Cl at 2.87 Å", "Bader_charge_in_r²SCAN_e": 0.86, "against": "the line of In in the perfect crystal", "shift_eV": {"r²SCAN": 1.03, "HSE06": 1.06, "PBEsol": 0.92}, "agreement_between_methods": "The three methods agree on the sign. They span 0.14 eV, or 14% of their mean size.", "parts_in_r²SCAN_eV": {"initial_state": 0.97, "screening": 0.06}, "alignment_and_images_included_in_r²SCAN_eV": 0.34, "reference_sites_in_r²SCAN": [{"neighbours": "4 P at 2.56 Å", "Bader_charge_e": 0.82}]}, {"line": "P 2p", "atom": "P12", "which": "of the P at and around the defect, the one with the largest initial-state shift, which is on or near a site of its own, 4.2 Å from the nearest part of the defect", "neighbours_in_r²SCAN": "4 In at 2.51 to 2.59 Å", "Bader_charge_in_r²SCAN_e": -0.81, "against": "the line of P in the perfect crystal", "shift_eV": {"r²SCAN": 0.57, "HSE06": 0.58, "PBEsol": 0.53}, "agreement_between_methods": "The three methods agree on the sign. They span 0.05 eV, or 9% of their mean size.", "parts_in_r²SCAN_eV": {"initial_state": 0.57, "screening": 0.0}, "alignment_and_images_included_in_r²SCAN_eV": 0.33, "reference_sites_in_r²SCAN": [{"neighbours": "4 In at 2.56 Å", "Bader_charge_e": -0.82}]}], "structure_in_r²SCAN": {"shape": "One Cl lies on a 4-fold site of P, with 4 In at 2.86 to 2.87 Å.", "largest_force_eV_per_Å": 0.02, "triplet_above_the_closed_shell_at_this_structure_and_k_point_eV": 1.64, "primitive_cell_Å": ["2.9534 -2.9534 0.0000", "-2.9534 0.0000 -2.9533", "2.9534 2.9534 0.0000"], "supercell_matrix": [[-3, -6, -3], [-3, 0, 3], [-3, 0, -3]], "nearest_image_Å": 17.7}, "run_times": ["r²SCAN relaxation in VASP, with core levels and a triplet's single point (216 atoms): 1,448 s on 16 vCPUs (AMD EPYC).", "r²SCAN relaxation of the perfect cell in VASP, with core levels (216 atoms): 286 s on 16 vCPUs (Intel Xeon).", "r²SCAN single point in VASP, and its Bader charges in critic2, 2 runs (216 atoms): 446 to 523 s each on 16 vCPUs (AMD EPYC).", "r²SCAN single points without a core hole and with each, in VASP, from a semilocal warm-up, 4 runs (216 atoms): 723 to 1,050 s each on 16 vCPUs (AMD EPYC).", "HSE06 single point without a core hole, in VASP, from a semilocal warm-up, 4 runs (216 atoms): 1,498 to 2,798 s each on 16 vCPUs (AMD EPYC).", "HSE06 single point with a core hole, in VASP, from a semilocal warm-up, 4 runs (216 atoms): 2,170 to 2,738 s each on 16 vCPUs (AMD EPYC).", "PBEsol single points without a core hole and with each, in VASP, from a semilocal warm-up, 4 runs (216 atoms): 291 to 674 s each on 16 vCPUs (AMD EPYC).", "PBEsol single point without a core hole, in VASP, from a semilocal warm-up (216 atoms): 126 s on 16 vCPUs (Intel Xeon)."]}